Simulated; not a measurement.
{"formula": "Ba4RhCuZn2", "space_group": "P-6m2", "property": "Bader charges", "method": {"name": "r²SCAN+rVV10, with Bader's analysis of the density", "program": "our DFT code", "known_error": "In our tests on over 100 crystals, our DFT code's and VASP's mean charges of an element differed by 0.01 e in the median, and by about 0.3 e at most, in perchlorates, where our DFT code's match a calculation with all the electrons."}, "notes": ["Sites are numbered by element in the order of the structure's list, and are given only where an element's atoms differ by 0.05 e or more.", "A Bader charge is not an oxidation state: in a salt it's usually smaller, and in an alloy it also counts how the atoms share the space.", "Our own script averages the atoms' charges, and gives any maximum of the density on a bond between two like atoms of a non-metal or metalloid to those atoms.", "Electrons between the atoms, as in an electride, count as an atom's unless the density has a maximum there."], "values": {"mean_charges_e": {"Ba": 0.77, "Rh": -1.33, "Cu": -0.83, "Zn": -0.46}, "charges_of_unlike_sites_e": {"Ba1": 0.67, "Ba2": 0.87, "Zn1": -0.26, "Zn2": -0.66}, "mean_basin_volumes_Å3": {"Ba": 47.0, "Rh": 30.8, "Cu": 25.3, "Zn": 23.7}}, "structure": {"cell": {"a": 4.46, "c": 16.912}, "sites": [["Ba", "2g", 0, 0, 0.3744], ["Ba", "2h", "1/3", "2/3", 0.123], ["Rh", "1e", "2/3", "1/3", 0], ["Cu", "1f", "2/3", "1/3", 0.5], ["Zn", "1a", 0, 0, 0], ["Zn", "1d", "1/3", "2/3", 0.5]], "relaxed_in": "r²SCAN+rVV10", "starting_structure": "a calculated one from the Open Quantum Materials Database"}, "ground_state": {"method": "r²SCAN+rVV10", "program": "our DFT code", "energy_above_hull_meV_per_atom": 6, "magnetic_order": "none"}, "run_times": {"this_property": ["Our DFT code, r²SCAN+rVV10 single point with Bader charges (8 atoms, 363 k-points): 53 s on 4 vCPUs (AMD EPYC)."]}}